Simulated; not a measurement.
{"formula": "SrAg2O2", "space_group": "I4_1/amd", "property": "relaxed structure and formation energy", "method": {"name": "r²SCAN", "program": "dft", "known_error": "On oxides and halides in our tests, it missed measured formation enthalpies by 0.07 eV per atom and volumes by 1% on average. Its competing phases and elements may have used any of our builds. Put on one zero, their energies agreed within 0.13 meV per atom in nine of ten, but about one magnetic run in fifty ended in another state."}, "notes": ["A learned potential took the relaxation's first steps, and DFT finished it. No distortion of lower symmetry was looked for, except any that an order of spins or orbitals brings, so the crystal may be unstable against one.", "The hull is built from a list of measured and predicted phases of these elements, in the same method. Most of those were relaxed by a learned potential and then loosely by DFT, which in a few left the potential's cell as it was.", "In our tests the cohesive energies of 22 transition metals missed by 0.4 eV per atom on average, and a compound carries its elements' errors in proportion.", "The formation energy is relative to fcc Ag, fcc Sr (ferromagnetic in r²SCAN, unlike the real metal; the moments lower that metal by about 8 meV per Sr atom) and O₂ molecules.", "Our list of phases has no other structure of this formula, so none was compared.", "r²SCAN puts Cu's and Ag's filled d levels too high, so such a compound's gap is typically 0.8 to 1.5 eV too narrow, and can close."], "structure": {"origin_choice": 2, "cell": {"a": 5.613, "c": 10.59}, "sites": [["Ag", "8c", 0, 0, 0], ["Sr", "4b", 0, 0.25, 0.375], ["O", "8e", 0, 0.25, 0.1464]], "relaxed_in": "r²SCAN", "before_relaxation": {"source": "a calculated one from the Open Quantum Materials Database", "space_group": "I4_1/amd", "origin_choice": 2, "cell": {"a": 5.587, "c": 10.673}, "sites": [["Ag", "8c", 0, 0, 0], ["Sr", "4b", 0, 0.25, 0.375], ["O", "8e", 0, 0.25, 0.1491]]}}, "values": {"formation_energy_eV_per_atom": -1.281, "energy_above_hull_meV_per_atom": 49, "cohesive_energy_eV_per_atom": 3.92, "band_gap_eV": 1.79, "gap_is_direct": true, "least_direct_gap_eV": 1.79, "density_g_per_cm3": 6.68, "volume_Å3_per_atom": 16.68, "magnetic_order": "none", "dimensions_of_bonding": 3, "is_polar": false, "nearest_neighbours_Å": {"Ag–O": 2.09, "Sr–O": 2.42}, "neighbours": {"Ag": "2 O at 2.09 Å (180° apart) and 2 Ag at 2.81 Å", "Sr": "6 O (2 at 2.42 and 4 at 2.82 Å, the nearest two 180° apart) [SrO₆ octahedron, uneven bonds, angles 85 to 95°]", "O": "2 Ag at 2.09 Å (84° apart) and 3 Sr (1 at 2.42 and 2 at 2.82 Å)"}, "shortest_distances_of_other_pairs_Å": {"Ag–Sr": 3.41, "Sr–Sr": 3.86}, "lowest_mixture_of_other_formulas": [{"formula": "SrAgO2", "space_group": "P4/mmm", "share_of_atoms": 0.8, "formation_energy_eV_per_atom": -1.663, "structure_is_from": "the Materials Project"}, {"formula": "Ag", "share_of_atoms": 0.2}], "energy_above_that_mixture_meV_per_atom": 49}, "notes_on_the_results": {"notes": ["Through its 6 O, Sr shares edges with 4 Sr, and corners with 4 Sr (Sr–O–Sr 171°). That count leaves out Ag.", "The relaxed crystal is itself among the listed phases, one built by analogy.", "No moments survive from a start with parallel spins.", "The band gap is direct, at Γ."]}, "run_times": {"relaxation_and_ground_state": ["The learned potential PET-MAD, first guess at the structure, which DFT may not use (10 atoms): 14 s on 4 vCPUs (AMD EPYC).", "r²SCAN single point, 2 runs (10 atoms): 8 s (245 k-points) and 10 s (75 k-points, spin-polarised) on 4 vCPUs (AMD EPYC).", "r²SCAN relaxation (10 atoms, 75 k-points, 5 steps): 9 s on 4 vCPUs (AMD EPYC).", "r²SCAN single point with band energies, 2 runs (10 atoms, 75 k-points): 5 s (bands at 3 k-points) and 11 s (bands at 61 k-points) on 4 vCPUs (AMD EPYC).", "Together these used 3.8 vCPU-minutes."]}}